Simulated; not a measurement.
{"formula": "LaMn2GeN", "space_group": "Cmcm", "property": "altermagnetism and spin splitting", "method": {"name": "r²SCAN", "program": "dft", "known_error": "Its classing of a given order agreed with a second analysis for all 137 antiferromagnets in our tests, so it is as sure as the calculated order and structure."}, "notes": ["The remaining notes are on the crystal's structure and ground state.", "r²SCAN can choose the wrong magnetic order, or give one to a crystal that really has none."], "caution": "The crystal's structure or ground state is in some doubt; see the notes after the results.", "structure": {"cell": {"a": 3.915, "b": 11.535, "c": 7.377}, "sites": [["La", "4c", 0, 0.4577, 0.25], ["Mn", "8f", 0, 0.1625, 0.0568], ["Ge", "4c", 0, 0.7321, 0.25], ["N", "4a", 0, 0, 0]], "relaxed_in": "r²SCAN", "starting_structure": "a calculated one, made by putting other elements into a structure from the Materials Project or the Crystallography Open Database and relaxing it with the learned potential PET-OMat"}, "values": {"is_altermagnet": false, "largest_spin_moment_within_a_sphere_μB": 3.1, "best_other_order_less_best_altermagnet_meV_per_magnetic_atom": -203}, "ground_state": {"method": "r²SCAN", "program": "dft", "energy_above_hull_meV_per_atom": 0, "magnetic_order": "antiferromagnetic"}, "notes_on_the_results": {"notes": ["In the calculated order, spins are opposed in all of the Mn–Mn pairs at 2.85 Å and in all at 2.93 Å. The real crystal's pattern can be another.", "It isn't an altermagnet, since an inversion takes one spin's atoms to the other's, which makes the two spins' bands the same at every k-point. Of the orders that were searched, the best altermagnet lies 203 meV per Mn higher. That compares the best order of each sort on the structure and k-points of the search's rougher runs, and so leaves out what each gains by relaxing.", "The remaining notes are on the crystal's structure and ground state.", "Calculated moments can open a gap as narrow as this crystal's in one that is really a metal, as r²SCAN's do in TaSe₂, though a real gap may also be wider."]}}